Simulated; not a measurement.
{"formula": "Fe2CrI8", "space_group": "Cm", "property": "relaxed structure and formation energy", "method": {"name": "r²SCAN+U+rVV10 (U = 2.5 eV on Fe and 1 eV on Cr)", "program": "our DFT code", "known_error": "On oxides and halides with a U in our tests, it missed measured formation enthalpies by 0.03 eV per atom and volumes by 2% on average. Its competing phases and elements may have used any of our builds. Put on one zero, their energies agreed within 0.13 meV per atom in nine of ten, but about one magnetic run in fifty ended in another state."}, "notes": ["A learned potential took the relaxation's first steps, and DFT finished it. No distortion of lower symmetry was looked for, except any that an order of spins or orbitals brings, so the crystal may be unstable against one.", "The values with spin–orbit coupling rest on a further run, with no atom moved and the spins started along c. All the others leave it out. In our tests on six compounds, our DFT code and VASP differed by 0.01 eV per atom on average in the coupling's effect on the formation energy.", "The hull is built from a list of measured and predicted phases of these elements, in the same method. Most of those were relaxed by a learned potential and then loosely by DFT, which in a few left the potential's cell as it was.", "The energies of the metals with a U, and of O₂, F₂ and Cl₂, each have a shift that is fitted to measured formation enthalpies.", "A label such as Fe1 counts that element's sites, in the structure's order.", "The formation energy is relative to Fe's fitted energy, Cr's fitted energy and solid I₂.", "Our list of phases has no other structure of this formula, so none was compared.", "Its gap is called direct or indirect in the zone of the magnetic cell, which is twice as large as the crystal's primitive cell and folds its bands.", "In our tests on five chlorides and bromides, the gap in r²SCAN with a U was up to 1.5 eV too narrow.", "With spin–orbit coupling a gap in r²SCAN+U+rVV10 is usually too narrow, so it needn't be nearer the real one than the gap without.", "r²SCAN+U+rVV10 can choose the wrong magnetic order, or give one to a crystal that really has none.", "With a U, an order of the d orbitals can distort a crystal far more than it really does."], "caution": "Some of these results are doubtful; see the notes after them.", "structure": {"cell": {"a": 14.458, "b": 8.354, "c": 6.758, "beta": 90.71}, "sites": [["Fe", "2a", 0, 0, 0], ["Fe", "2a", 0.3363, 0, 0.2017], ["Cr", "2a", 0.166, 0, 0.5992], ["I", "2a", 0.33, 0, 0.8107], ["I", "2a", 0.5063, 0, 0.3078], ["I", "2a", 0.8328, 0, 0.9024], ["I", "2a", 0.9977, 0, 0.383], ["I", "4b", 0.0891, 0.2358, 0.8403], ["I", "4b", 0.2384, 0.2354, 0.3675]], "relaxed_in": "r²SCAN+U+rVV10 (U = 2.5 eV on Fe and 1 eV on Cr)", "before_relaxation": {"source": "a calculated one from the Open Quantum Materials Database", "space_group": "C2/m", "cell": {"a": 12.911, "b": 11.011, "c": 6.788, "beta": 93.77}, "sites": [["Fe", "4i", 0.1887, 0, 0.637], ["Cr", "2a", 0, 0, 0], ["I", "4i", 0.1808, 0, 0.2529], ["I", "4i", 0.3778, 0, 0.736], ["I", "8j", 0.0876, 0.1791, 0.7852]]}}, "values": {"formation_energy_eV_per_atom": -0.345, "energy_above_hull_meV_per_atom": 96, "band_gap_eV": 0.77, "gap_is_direct": false, "least_direct_gap_eV": 0.83, "density_g_per_cm3": 4.8, "volume_Å3_per_atom": 37.1, "magnetic_order": "antiferromagnetic", "kind_of_order_is_decided_in_this_method": true, "net_moment_μB_per_formula_unit": 0.0, "formation_energy_with_spin_orbit_eV_per_atom": -0.334, "band_gap_with_spin_orbit_eV": 0.62, "dimensions_of_bonding": 1, "is_polar": true, "nearest_neighbours_Å": {"Fe–I": 2.5, "Cr–I": 2.73}, "neighbours": {"Fe1": "4 I (1 at 2.50, 1 at 2.59 and 2 at 2.60 Å) [FeI₄ tetrahedron, angles 99 to 115°]", "Fe2": "4 I (1 at 2.55, 1 at 2.64 and 2 at 2.68 Å) [FeI₄ tetrahedron, angles 95 to 114°]", "Cr": "6 I at 2.73 to 2.82 Å [CrI₆ octahedron]", "I1, I4, I5 and I6": "1 Fe at 2.59 to 2.68 Å and 1 Cr at 2.73 to 2.82 Å (Fe–I–Cr 85 to 123°)", "I2 and I3": "1 Fe at 2.50 to 2.55 Å"}, "shortest_distances_of_other_pairs_Å": {"Fe–Cr": 3.64}, "lowest_mixture_of_other_formulas": [{"formula": "FeI2", "space_group": "C2/m", "share_of_atoms": 0.545, "formation_energy_eV_per_atom": -0.431, "structure_is_from": "the Materials Project"}, {"formula": "CrI3", "space_group": "P3_112", "share_of_atoms": 0.364, "formation_energy_eV_per_atom": -0.566, "structure_is_from": "the Materials Project"}, {"formula": "I2", "share_of_atoms": 0.091}], "energy_above_that_mixture_meV_per_atom": 96}, "notes_on_the_results": {"notes": ["The crystal's relaxation began in space group C2/m with 11 atoms in the primitive cell, and didn't keep that symmetry.", "Through its 4 I, each Fe shares an edge with 1 Cr, and a corner with 1 Cr. Through its 6 I, Cr shares edges with 2 Fe, and corners with 2 Fe.", "The strongest bonds, judged by their lengths, form chains, and the shortest contact between those is I–I at 4.03 Å.", "Occupations of the d shells' natural orbitals, out of 1 for each spin, with U = 1 eV on Cr and 2.5 eV on Fe: Fe1, majority 1.00 × 5 and minority 0.35 × 2, 0.26, 0.14, 0.09; Fe2, majority 1.00 × 4, 0.99 and minority 0.95, 0.14, 0.11, 0.09, 0.05; Cr, majority 0.99 × 3, 0.55, 0.54 and minority 0.23, 0.22, 0.06 × 2, 0.05.", "The electrons with a U may settle in several states, and this is the lowest that a search found in this cell. The orbitals with a U have less symmetry than the starting structure, and the atoms were free to follow.", "Its band edges weren't searched for again with spin–orbit coupling, so its gap with that may be too wide."]}, "run_times": {"relaxation_and_ground_state": ["The learned potential PET-OMat, first guess at the structure, which DFT may not use (11 atoms): 9 s on 4 vCPUs (AMD EPYC).", "Our DFT code, r²SCAN+U+rVV10 single point, 17 runs (spin-polarised): from 39 s to 80 s (both of those: 11 atoms, 24 k-points) on 4 vCPUs (Intel Xeon), summing to 15 min.", "Our DFT code, r²SCAN+U+rVV10 single point, 28 runs (spin-polarised): from 7 s (22 atoms, 15 k-points, light settings) to 51 s (22 atoms, 18 k-points, light settings) on 16 vCPUs, summing to 10 min.", "Our DFT code, r²SCAN+U+rVV10 search for the lowest filling of the orbitals, 3 runs (spin-polarised, light settings): from 4.5 min (22 atoms, 4 k-points) to 17 min (11 atoms, 9 k-points) on 4 vCPUs (Intel Xeon), summing to 28 min.", "Our DFT code, r²SCAN+U+rVV10 relaxation, 8 runs (spin-polarised): from 14 s (11 atoms, 48 k-points, 2 steps) to 2.7 min (22 atoms, 36 k-points, 8 steps) on 16 vCPUs, summing to 7.0 min.", "Our DFT code, r²SCAN+U+rVV10 single point with band energies, 3 runs (22 atoms, spin-polarised): from 56 s (18 k-points, bands at 12 k-points) to 4.3 min (48 k-points, bands at 70 k-points) on 16 vCPUs (Intel Xeon), summing to 7.4 min.", "Our DFT code, r²SCAN+U+rVV10+SOC single point with band energies (22 atoms, 18 k-points, bands at 12 k-points): 2.8 min on 16 vCPUs (Intel Xeon).", "Together these used 10 vCPU-hours."]}}